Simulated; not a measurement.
{"formula": "Rb4NpPu3Te8", "space_group": "R-3m", "property": "relaxed structure and formation energy", "method": {"name": "r²SCAN+rVV10", "program": "dft", "known_error": "On compounds of Pa to Cm in our tests, with or without rVV10, it missed over 50 measured formation enthalpies by 0.07 to 0.08 eV per atom and 147 volumes by 2.2% on average."}, "notes": ["A learned potential took the relaxation's first steps, and DFT finished it. No distortion of lower symmetry was looked for, except any that an order of spins or orbitals brings, so the crystal may be unstable against one.", "The hull is built from a list of measured and predicted phases of these elements, in the same method. Most of those were relaxed by a learned potential and then loosely by DFT, which in a few left the potential's cell as it was.", "In our tests the cohesive energies of Th to Cm missed by up to 1 eV per atom.", "The density takes Pu's mass number as 244.", "A label such as Rb1 counts that element's sites, in the structure's order.", "The formation energy is relative to bcc Rb, α-Np, distorted δ-Pu (not its usual form, antiferromagnetic in r²SCAN+rVV10, unlike the real metal) and trigonal Te.", "Our list of phases has no other structure of this formula, so none was compared.", "A partly filled 5f shell has several states in r²SCAN, and a calculation can end in one that is up to 0.1 eV per atom above the lowest, with another gap and another ranking of the magnetic orders.", "The moments on neptunium and plutonium are the spins alone, without the orbital moment, which opposes the spin and is usually as large or larger. The real moments on neptunium and plutonium, and their order, may be quite different, or they may vanish. With five 5f electrons plutonium's real moment is about 1 μB at most, and with six it is zero, so a larger spin here doesn't mean a larger real moment.", "Neptunium and plutonium have no stable isotopes, so this crystal is radioactive.", "With moments on an open 5f shell, the gap in r²SCAN+rVV10 was typically one to two thirds of HSE06's in our tests, both without spin–orbit coupling, which may narrow them.", "r²SCAN+rVV10 can choose the wrong magnetic order, or give one to a crystal that really has none."], "caution": "Some of these results are doubtful; see the notes after them.", "structure": {"cell": {"a": 9.226, "c": 25.13}, "sites": [["Rb", "3a", 0, 0, 0], ["Rb", "9e", 0.5, 0, 0], ["Np", "3b", 0, 0, 0.5], ["Pu", "9d", 0.5, 0, 0.5], ["Te", "6c", 0, 0, 0.2344], ["Te", "18h", 0.1663, 0.8337, 0.5683]], "relaxed_in": "r²SCAN+rVV10", "before_relaxation": {"source": "a calculated one from the Alexandria database", "space_group": "R-3m", "cell": {"a": 9.201, "c": 25.485}, "sites": [["Rb", "3a", 0, 0, 0], ["Rb", "9e", 0.5, 0, 0], ["Np", "3b", 0, 0, 0.5], ["Pu", "9d", 0.5, 0, 0.5], ["Te", "6c", 0, 0, 0.2331], ["Te", "18h", 0.1654, 0.8346, 0.5663]]}}, "values": {"formation_energy_eV_per_atom": -1.454, "energy_above_hull_meV_per_atom": 0, "cohesive_energy_eV_per_atom": 3.92, "band_gap_eV": 0.64, "density_g_per_cm3": 6.27, "volume_Å3_per_atom": 38.6, "magnetic_order": "ferromagnetic", "kind_of_order_is_decided_in_this_method": false, "net_moment_μB_per_formula_unit": 19.0, "dimensions_of_bonding": 3, "is_polar": false, "nearest_neighbours_Å": {"Np–Te": 3.16, "Pu–Te": 3.16, "Rb–Te": 3.63}, "neighbours": {"Rb1": "6 Te at 3.64 Å [RbTe₆ octahedron, angles 79 to 101°]", "Rb2": "6 Te (4 at 3.63 and 2 at 3.64 Å) [RbTe₆ octahedron, angles 79 to 101°]", "Np": "6 Te at 3.16 Å [NpTe₆ octahedron, angles 87 to 93°]", "Pu": "6 Te (2 at 3.16 and 4 at 3.17 Å) [PuTe₆ octahedron, angles 86 to 94°]", "Te1": "3 Pu at 3.16 Å and 3 Rb at 3.64 Å", "Te2": "1 Np at 3.16 Å, 2 Pu at 3.17 Å and 3 Rb (2 at 3.63 and 1 at 3.64 Å)"}, "lowest_mixture_of_other_formulas": [{"formula": "RbPuTe2", "space_group": "R-3m", "share_of_atoms": 0.75, "formation_energy_eV_per_atom": -1.453, "structure_is_by_analogy": true}, {"formula": "RbNpTe2", "space_group": "R-3m", "share_of_atoms": 0.25, "formation_energy_eV_per_atom": -1.432, "structure_is_from": "Alexandria"}], "energy_above_that_mixture_meV_per_atom": -6}, "notes_on_the_results": {"notes": ["Through its 6 Te, Np shares edges with 6 Pu. Through its 6 Te, Pu shares edges with 2 Np and 4 Pu. That count leaves out Rb.", "The magnetic order is undecided, since the lowest states are too close to rank with confidence.", "The magnetic order is in doubt, since the runs that ranked the orders may have filled the orbitals differently.", "Whether the band gap is direct is left open, since the calculated cell is nearly 4 copies of a smaller one, whose bands it folds together. Spin–orbit coupling, which is left out, splits the 5f bands of neptunium and plutonium, and may change the band gap markedly.", "Its bands and formation energy have no values with spin–orbit coupling, since the further runs for that didn't find the crystal's gap again, even without the coupling. In r²SCAN+rVV10 their gaps are 0.32 eV with it and none without it, on their own k-mesh."]}, "run_times": {"relaxation_and_ground_state": ["The learned potential PET-OMat, first guess at the structure, which DFT may not use (16 atoms): 7 s on 4 vCPUs (AMD EPYC).", "r²SCAN+rVV10 single point, 4 runs (16 atoms, spin-polarised): from 3.3 min (32 k-points, light settings) to 3.7 min (25 k-points, light settings) on 4 vCPUs (Intel Xeon), summing to 14 min.", "r²SCAN+rVV10 single point, 10 runs (spin-polarised): from 26 s (16 atoms, 25 k-points, light settings) to 12 min (32 atoms, 32 k-points) on 16 vCPUs (Intel Xeon), summing to 29 min.", "r²SCAN+rVV10 single point (64 atoms, 16 k-points, spin-polarised): 25 min on 32 vCPUs (Intel Xeon).", "r²SCAN+rVV10 relaxation, 4 runs (spin-polarised): from 2.2 min (16 atoms, 4×4×4 k-mesh, 2 steps) to 15 min (64 atoms, 16 k-points, 2 steps) on 16 vCPUs (Intel Xeon), summing to 29 min.", "r²SCAN+rVV10 relaxation, 2 runs (spin-polarised): 12 min (32 atoms, 32 k-points, 4 steps) and 30 min (64 atoms, 16 k-points, 3 steps) on 32 vCPUs (Intel Xeon).", "r²SCAN+rVV10 single point with band energies, 3 runs (16 atoms, spin-polarised): from 2.2 min (25 k-points, bands at 10 k-points) to 2.6 min (4×4×4 k-mesh, bands at 32 k-points) on 16 vCPUs (Intel Xeon), summing to 7.2 min.", "r²SCAN+rVV10+SOC single point with band energies, 2 runs (16 atoms, 25 k-points): 8.1 min (bands at 10 k-points) and 30 min (with a search for the band edges over many further k-points) on 16 vCPUs (Intel Xeon).", "Together these used 64 vCPU-hours."]}}